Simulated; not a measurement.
{"formula": "Ba(IO3)2·H2O", "space_group": "C2/c", "property": "the elastic constants, and the bulk, shear and Young's moduli", "method": {"name": "small strains, starting from the crystal as relaxed in revTPSS", "program": "VASP 6.6.1", "run_in": "revTPSS", "as_run": ["VASP strained the relaxed crystal, in revTPSS."], "in_general": "The cell is strained slightly along each independent direction, its atoms are relaxed, and the elastic constants are read from the stresses, in the ground state's own method and magnetic order. The moduli are Hill's means for a dense polycrystal at 0 K. They say how a perfect crystal gives at first, and nothing of when it yields or breaks. Our DFT code, VASP or ABINIT gives the forces and stresses, and our own scripts fit the constants to them. Outside our DFT code they also relax the atoms, and they correct VASP's stress for its cutoff."}, "notes": ["VASP strained the relaxed crystal, in revTPSS."], "caution": "Some of these results are doubtful; see the notes after them.", "structure": {"cell": {"a": 13.259, "b": 8.059, "c": 9.113, "beta": 131.85}, "sites": [["Ba", "4e", 0, 0.1418, 0.25], ["H", "8f", 0.0316, 0.2616, 0.8615], ["I", "8f", 0.1842, 0.4639, 0.6935], ["O", "4e", 0, 0.8085, 0.25], ["O", "8f", 0.0821, 0.3451, 0.0878], ["O", "8f", 0.1477, 0.0528, 0.6335], ["O", "8f", 0.1852, 0.4084, 0.5006]], "relaxed_in": "revTPSS", "starting_structure": "a measured one from the Crystallography Open Database"}, "values": {"bulk_modulus_in_GPa": null, "shear_modulus_in_GPa": null, "Young's_modulus_in_GPa": null}, "notes_on_the_results": {"notes": ["Stiffness: a strain of about 1% moves atoms by up to 0.32 Å, too far for the stresses to be taken as linear in it, so there are no reliable elastic constants. The crystal is very soft along that motion, or unstable. Atoms of the site O1 move furthest, one of them roughly along [101], under the strain ε₂ = −1%, ε₄ = +1.5% (x along a and y in the plane of a and b).", "A linear fit to the stresses all the same gives, in GPa, C₁₁ = 44.8, C₁₂ = 14.2, C₁₃ = 16.7, C₂₂ = 37.1, C₂₃ = 23.7, C₃₃ = 82.9, C₄₄ = 8.2, C₅₅ = 11.5, C₆₆ = −8.5, C₁₅ = 1.7, C₂₅ = −4.9, C₃₅ = 2.9, C₄₆ = 10.0 (atoms relaxed under strains of about 1%, x along a and y in the plane of a and b). By those the crystal would be mechanically unstable. These numbers may be far off, and don't count as results."]}, "run_times": {"this_calculation": ["The learned potential PET-OMat, finite-difference Hessian to precondition DFT's relaxation, 8 runs (24 atoms): 12 to 17 s each on 4 vCPUs (AMD EPYC), summing to 2.0 min.", "VASP, revTPSS relaxation in a fixed cell for the elastic constants, 8 runs (24 atoms, 60 k-points): from 9.5 min (3 steps) to 99 min (20 steps) on 16 vCPUs, summing to 5.5 h.", "Together these used 88 vCPU-hours."]}}